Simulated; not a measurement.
{"formula": "Th2N2Se", "space_group": "P-3m1", "property": "band gap under pressure", "method": {"name": "r²SCAN, from cells of slightly less and more volume with the shape and atoms relaxed, at 0 K", "program": "dft", "known_error": "In our tests of r²SCAN on nine mostly stiff crystals without moments, the gap's dE/d ln V was on average 1.0 eV from the measured one and its dE/dP 7 meV per GPa, though a soft crystal's error per GPa can be many times that."}, "notes": ["The slopes leave out spin–orbit coupling, which can change them.", "The remaining notes are on the crystal's structure and ground state.", "The gap in r²SCAN is typically 20 to 30% too narrow, by our tests."], "caution": "The crystal's structure or ground state is in some doubt; see the notes after the results.", "values": {"gap_slope_with_pressure_meV_per_GPa": -9.8, "gap_slope_with_log_volume_eV": 1.2, "least_direct_gap_slope_with_log_volume_eV": -1.31, "hydrostatic_bulk_modulus_GPa": 122}, "structure": {"cell": {"a": 4.04, "c": 7.194}, "sites": [["Th", "2d", "1/3", "2/3", 0.2966], ["N", "2d", "1/3", "2/3", 0.6259], ["Se", "1a", 0, 0, 0]], "relaxed_in": "r²SCAN", "starting_structure": "a calculated one from the Materials Project"}, "ground_state": {"method": "r²SCAN", "program": "dft", "energy_above_hull_meV_per_atom": 0, "band_gap_eV": 1.68, "band_gap_with_spin_orbit_eV": 1.62, "magnetic_order": "none"}, "notes_on_the_results": {"notes": ["With 2% less and more volume (steps of 0.02 in ln V), and the shape and atoms relaxed, the pressure changes by +2.56 and −2.33 GPa, which is a bulk modulus of 122 GPa. Each 1% of volume changes a by 0.30% and c by 0.39%.", "The r²SCAN gap changes by −26 meV when squeezed and by +22 meV when stretched, so dE/d ln V is 1.20 eV and dE/dP is −9.8 meV per GPa.", "The least direct gap changes by +26 meV when squeezed and by −27 meV when stretched, so its dE/d ln V is −1.31 eV and its dE/dP is 10.7 meV per GPa.", "The remaining notes are on the crystal's structure and ground state.", "Learned potentials relaxed some other structures of this formula and put them higher, and DFT didn't calculate them, so one may still be lower."]}, "run_times": {"this_property": ["r²SCAN relaxation in a fixed cell, 5 runs (5 atoms, 450 k-points): from 12 s (2 steps) to 18 s (4 steps) on 4 vCPUs (AMD EPYC), summing to 78 s.", "r²SCAN single point with band energies, 3 runs (5 atoms, 144 k-points, bands at 47 k-points): 8 s each on 4 vCPUs (AMD EPYC), summing to 24 s.", "Together these used 6.8 vCPU-minutes."]}}